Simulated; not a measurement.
{"formula": "BP", "space_group": "F-43m", "property": "the optical frequencies, with the atoms that move in each", "method": {"name": "lattice dynamics at Γ, starting from the crystal as relaxed in r²SCAN+rVV10", "program": "our DFT code", "run_in": "r²SCAN+rVV10", "as_run": ["Our DFT code calculated the vibrations at Γ from displacements in r²SCAN+rVV10, for the relaxed crystal."], "in_general": "The harmonic frequencies at the zone centre of the primitive cell are calculated in the ground state's own method and magnetic order, for a metal or an insulator. They leave out the longitudinal shift, anharmonicity and the rest of the zone, so they can't show that a crystal is stable. Against 15 or more crystals' measurements, r²SCAN's and HSE06's highest frequency was typically 2 or 3% off, more if soft. Our DFT code gives the force constants, or VASP the forces on displaced atoms, from which our own scripts take them. The scripts impose the crystal's symmetry and the acoustic sum rule, and find the modes."}, "notes": ["Our DFT code calculated the vibrations at Γ from displacements in r²SCAN+rVV10, for the relaxed crystal."], "structure": {"cell": {"a": 4.531}, "sites": [["B", "4a", 0, 0, 0], ["P", "4c", 0.25, 0.25, 0.25]], "relaxed_in": "r²SCAN+rVV10", "starting_structure": "a measured one from the Crystallography Open Database"}, "values": {"lowest_optical_vibration_at_Γ_in_cm⁻¹": 822, "highest_vibration_at_Γ_without_the_longitudinal_shift_in_cm⁻¹": 822}, "notes_on_the_results": {"notes": ["Optical vibrations at Γ in cm⁻¹: 822 (×3). Its kinetic energy is 74% B and 26% P. In a polar crystal these are the transverse frequencies.", "Each element's frequency in cm⁻¹, if one of its atoms moved in every primitive cell, all in step, with the other atoms held, as a root mean square over sites and directions: B 707 and P 418. That leaves out the forces between an atom and its own copies, the nearest 3.2 Å away, so an atom that moved alone could be far faster. The root mean square of all the frequencies at Γ, with the three acoustic ones as zero, is 581 cm⁻¹."]}, "run_times": {"this_calculation": ["Our DFT code, r²SCAN+rVV10 finite-difference Γ-point phonons with their ground state (2 atoms, 7×7×7 k-mesh): 7 s on 4 vCPUs (Intel Xeon)."]}}